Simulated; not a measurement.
{"kind": "a ferroelectric domain wall's energy and its barrier to moving", "material": "ZrO₂", "phase": "the polar orthorhombic phase (Pca2₁), with its long axis a, its polar and spacer layers of oxygen stacked along b, and its polar axis c. Its non-polar parent is taken as the cubic fluorite", "condition": "a bulk crystal strained across its polar axis, by +3% along a and 0% along b, with c relaxed, as in a film", "wall": "180° wall on (100), with the tetragonal pattern kept and the polar layers in register", "domains": "B is A under the operation (−a,b,−c) about a cation's site of the cubic fluorite. The tetragonal pattern is the oxygen columns' alternating shift along a.", "route": "As the wall moves, each oxygen stays within its own tetrahedron of cations.", "method": "Plane-wave PAW DFT at 0 K, with no applied field and no zero-point energy, in our DFT code, whose builds are named with the runs below. The main method is r²SCAN+rVV10, on whose forces the structures were relaxed. The periodic cell has 120 sites and two walls, and is 54 Å long. Its first two vectors are the single domain's, and its third was free, under that domain's own stress, so that the energies are enthalpies. The two domains were joined at a plane and relaxed, from 1 start. The learned potential PET-MAD then relaxed 15 shaken or shifted copies of one wall, and found no other low form that passed our tests. The step is a climbing elastic band of 7 images, on which one wall moves by 2.71 Å to its next like place, everywhere at once. PET-MAD relaxed 6 starting paths, and DFT 1 of them, with steps that the potential proposed. For those starts and steps, a rough term for long-range electric fields was added to the potential. All that was done again in r²SCAN and PBEsol, each from its own relaxed crystal. The values in LDA and HSE06 are single points on the main method's structures, stretched to each one's own lattice, which tend to agree better than separate relaxations would. Our DFT code's energies are on a 4×4×1 k-mesh through Γ, where the relaxations had it shifted, at a cutoff of 540 eV (510 in HSE06). Its search for lower electronic states was on for each of those points, which were closed shells, without spin. A real wall moves far more easily, by small nuclei and with the help of heat.", "numerical_checks": "In a few early wurtzites and PbTiO₃, VASP's wall energies and barriers on the same structures lay within 3% of these. In 19 walls a search three times as wide changed no energy by over 0.1%, and lowered no barrier by over 3.4 mJ/m² (7%). In short cells of 17 wurtzites and PbTiO₃ the RPA's wall energies lay 3 to 14% over r²SCAN's, and its barriers within 9%. In AgI, CuI and CuBr its energies were 25 to 290% higher, and its barriers up to 41%. In nine fluorites its energies lay within 3%, but for the Pbca wall's, which were about 10 mJ/m² (35 to 71%) lower, and its barriers were up to 54% higher. In longer cells GaN's values moved by under 1%, and the energy and barrier of PbTiO₃'s 90° wall by 1.5 and 11%.", "series": ["The 180° wall on (100), with the tetragonal pattern kept and the polar layers in register, moving so that each oxygen stays within its own tetrahedron of cations, in bulk ZrO₂ that is strained across its polar axis, changing the strain along a"], "lab_check": "No measured wall energy, barrier or binding energy was found for HfO₂ or ZrO₂, so these values are unchecked. Of the first twelve 180° walls calculated in Hf₀.₅Zr₀.₅O₂, the main method's lowest is the one that is locally Pbca, which is the one that has been imaged (PMC8814215). That is a weak test, since earlier calculations agree. A preprint's line scans find more La at two of HfO₂'s walls than in the domains (arXiv:2603.15041), and our mark, set beforehand, was that La paired with a vacancy binds by over 0.05 eV at more than half of the walls. It does so at four of the six that were calculated, one of them by only 0.07 eV, and the other two give no binding, since the vacancy hops. That too is weak, as it tests only a sign, and our rule for telling a hop was settled after those runs.", "wall_energy_mJ_per_m2": {"r²SCAN+rVV10": 206.3, "r²SCAN": 175.4, "PBEsol": 186.6, "LDA": 227.9, "HSE06": 155.8}, "barrier_to_one_step_mJ_per_m2": {"r²SCAN+rVV10": 74.0, "r²SCAN": 71.7, "PBEsol": 86.5, "LDA": 100.3, "HSE06": 77.2}, "agreement": "The methods agree on the sign of the wall's energy, and span 32% of the largest value. The methods agree on the sign of the barrier, and span 29% of the largest value.", "frame": "The wall lies in the xy plane, with the domain A above it and B below, and a step moves it upwards, so that B grows. From the non-polar parent, A's cations are shifted against its anions towards +x, and B's towards −x, and at a 90° wall both towards +z as well. A row is a line of atoms along x.", "in_r²SCAN+rVV10": {"single_domain": {"lattice_Å": {"a": 5.43, "b": 5.06, "c": 5.046}, "tensile_stress_GPa": {"a": 8.9, "b": 2.7, "c": 0.0}, "change_of_polarisation_as_the_wall_passes_by_Berry_phases_µC_per_cm2": 93.2}, "expansion_across_the_wall_pm": 6, "offset_of_A's_cation_lattice_from_B's_along_x_and_y_pm": [38, 30], "rows_across_the_wall": {"columns": "element, height above the wall (Å), shift along x (Å) from the middle of its four cations in the cubic parent", "rows": ["O -8.1 0.524", "O -8.1 -0.009", "O -5.4 0.501", "O -5.4 -0.014", "O -2.7 0.408", "O -2.7 -0.011", "O 0.0 0.000", "O 0.0 0.000", "O 2.7 -0.408", "O 2.7 0.011", "O 5.5 -0.502", "O 5.5 0.015", "O 8.2 -0.525", "O 8.2 0.009"]}, "bonds_and_charges": {"about": "An ion's neighbours are the counter-ions within 1.27 times the mean of its three shortest bonds.", "in_a_domain": {"O": {"least_and_most_Bader_charge": [-1.35, -1.34]}, "Zr": {"ions_by_number_of_neighbours": {"7": 4}, "shortest_mean_longest_bond_Å": [2.036, 2.177, 2.337], "least_and_most_Bader_charge": [2.69, 2.69]}}, "within_2.9_Å_of_the_wall": {"O": {"least_and_most_Bader_charge": [-1.36, -1.33]}, "Zr": {"ions_by_number_of_neighbours": {"7": 4}, "shortest_mean_longest_bond_Å": [2.034, 2.176, 2.384], "least_and_most_Bader_charge": [2.68, 2.69]}}, "the_same_at_the_top_of_the_step": {"Zr": {"ions_by_number_of_neighbours": {"6": 1, "7": 4, "8": 1}, "shortest_mean_longest_bond_Å": [2.022, 2.191, 2.518], "least_and_most_Bader_charge": [2.68, 2.7]}, "O": {"least_and_most_Bader_charge": [-1.35, -1.33]}}}, "step": {"wall's_area_in_the_cell_Å2": 25.5, "images'_energies_meV": [0, 8, 39, 93, 118, 95, 39, 7, 0], "share_of_the_step's_dipole_by_formal_charges": [0.0, 0.05, 0.14, 0.31, 0.51, 0.68, 0.86, 0.96, 1.0], "furthest_move": "O, by 0.68 Å", "field_that_would_tilt_every_image_below_the_start_to_first_order_MV_per_cm": 7.4}}, "in_r²SCAN": {"lattice_Å": {"a": 5.445, "b": 5.072, "c": 5.066}, "tensile_stress_GPa": {"a": 8.0, "b": 2.3, "c": 0.0}, "change_of_polarisation_as_the_wall_passes_by_Berry_phases_µC_per_cm2": 86.1}, "in_PBEsol": {"lattice_Å": {"a": 5.414, "b": 5.05, "c": 5.031}, "tensile_stress_GPa": {"a": 8.6, "b": 2.6, "c": 0.0}, "change_of_polarisation_as_the_wall_passes_by_Berry_phases_µC_per_cm2": 95.3}, "band_edges": {"about": "On the k-mesh, with the potentials lined up in the middles of the domains.", "r²SCAN+rVV10": {"gap_of_a_single_domain_eV": 4.36, "gap_of_the_cell_with_walls_eV": 4.404, "shifts_of_its_valence_and_conduction_edges_eV": [-0.01, 0.03]}, "HSE06": {"gap_of_a_single_domain_eV": 5.475, "gap_of_the_cell_with_walls_eV": 5.52, "shifts_of_its_valence_and_conduction_edges_eV": [-0.01, 0.04]}}, "structure_in_r²SCAN+rVV10": {"about": "The atoms within 5.5 Å of the plane where the domains were joined, in Å.", "cell": [[5.046, 0.0, 0.0], [0.0, 5.06, 0.0], [0.0, 0.0, 54.412]], "atoms": ["O 3.575 3.794 -5.261", "O 1.560 1.421 -4.857", "Zr -0.193 2.442 -4.245", "Zr 2.322 -0.212 -3.922", "O 1.058 3.513 -2.910", "O 3.593 3.473 -2.525", "O 1.448 0.894 -2.188", "O 4.042 0.821 -3.308", "Zr -0.162 -0.251 -1.519", "Zr 2.332 2.445 -1.203", "O 1.246 3.907 -0.193", "O 3.798 3.683 0.193", "O 1.319 1.441 0.520", "O 3.725 1.089 -0.520", "Zr 0.159 2.781 1.519", "Zr 2.711 0.085 1.203", "O 1.450 4.117 2.525", "O 3.986 4.076 2.910", "O 1.002 1.708 3.308", "O 3.596 1.635 2.188", "Zr 0.191 0.087 4.245", "Zr 2.722 2.741 3.922", "O 1.469 3.796 5.261", "O 3.484 1.108 4.857"]}, "run_times": ["r²SCAN+rVV10 relaxation of the unit cell in our DFT code, with starts or steps proposed by the learned potential PET-MAD, and its Berry phases, 2 runs (12 atoms): 42 to 87 s each on 8 vCPUs (AMD EPYC).", "r²SCAN+rVV10 relaxations and elastic bands of a clean wall in our DFT code, with starts or steps proposed by the learned potential PET-MAD and a rough term for long-range fields (120 atoms): 2,008 s on 16 vCPUs (Intel Xeon).", "r²SCAN+rVV10 single points in our DFT code, with a search for lower electronic states (120 atoms): 2,060 s on 16 vCPUs (Intel Xeon).", "LDA relaxation of the unit cell in our DFT code, with starts or steps proposed by the learned potential PET-MAD, and its Berry phases, 2 runs (12 atoms): 42 to 75 s each on 8 vCPUs (AMD EPYC, Intel Xeon).", "LDA single points in our DFT code, with a search for lower electronic states (120 atoms): 120 s on 16 vCPUs (AMD EPYC).", "HSE06 relaxation of the unit cell in our DFT code, with starts or steps proposed by the learned potential PET-MAD, 2 runs (12 atoms): 51 to 175 s each on 8 vCPUs (AMD EPYC, Intel Xeon).", "HSE06 single points in our DFT code, with a search for lower electronic states (120 atoms): 3,754 s on 32 vCPUs (Intel Xeon).", "r²SCAN relaxation of the unit cell in our DFT code, with starts or steps proposed by the learned potential PET-MAD, and its Berry phases, 2 runs (12 atoms): 49 to 123 s each on 8 vCPUs (AMD EPYC, Intel Xeon).", "r²SCAN relaxations and elastic bands of a clean wall in our DFT code, with starts or steps proposed by the learned potential PET-MAD and a rough term for long-range fields (120 atoms): 2,514 s on 16 vCPUs (Intel Xeon).", "r²SCAN single points in our DFT code, with a search for lower electronic states (120 atoms): 454 s on 16 vCPUs (AMD EPYC).", "PBEsol relaxation of the unit cell in our DFT code, with starts or steps proposed by the learned potential PET-MAD, and its Berry phases, 2 runs (12 atoms): 51 to 99 s each on 8 vCPUs (AMD EPYC, AMD EPYC 9755).", "PBEsol relaxations and elastic bands of a clean wall in our DFT code, with starts or steps proposed by the learned potential PET-MAD and a rough term for long-range fields (120 atoms): 1,576 s on 16 vCPUs (AMD EPYC).", "PBEsol single points in our DFT code, with a search for lower electronic states (120 atoms): 250 s on 16 vCPUs (Intel Xeon)."]}